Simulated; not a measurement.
{"defect": "a vacancy of N", "passivant": "O", "place": "1.6 Å into the GaN from interface 1, the Ga face, (0001), of GaN under Al₀.₂₅Ga₀.₇₅N", "stack": "Al₀.₂₅Ga₀.₇₅N on GaN(0001)", "series": ["the passivants of one N vacancy (at N133, a vacancy of N) in a stack of Al₀.₂₅Ga₀.₇₅N on GaN(0001), by the passivant"], "model": "The clean cell has 320 atoms and is 12.7 × 11.0 Å in the plane. It repeats 13 Å of GaN and 13 Å of Al₀.₂₅Ga₀.₇₅N, with no vacuum. The cell is a coherent (0001) superlattice of 13 Å of GaN and 13 Å of Al₀.₂₅Ga₀.₇₅N, with GaN's r²SCAN lattice constant in the plane (a = 3.184 Å). The Al₀.₂₅Ga₀.₇₅N is stretched by 0.7%. An alloy is ordered, so that each site's four neighbours have their sublattice's mean composition, and its band edges differ somewhat from a random one's. The stack has no carriers to screen its interfaces' polarisation charges, so each layer has a field, and there is no electron gas. It was built from the ideal lattices, and r²SCAN relaxed its atoms and its period.", "method": "Plane-wave PAW DFT in our DFT code, with waves that fade out about a cutoff of 510 eV and end at 561, the one k-point (¼, ¼, ¼) and 0.01 eV of Gaussian smearing. The meta-GGA r²SCAN and the screened hybrid HSE06 each relaxed all the atoms, at a fixed lattice. The learned potential PET-MAD, which knows no charge, relaxed 86 starts of the bare defect and 52 with the passivant, and proposed their forms. Rough neutral single points, and then the relaxed states' orbitals, suggested which charges could be stable with the Fermi level between about -0.2 and 3.5 eV on HSE06's scale below. No charge past ±4 was tried, nor past ±2 in a cell that differs from the clean one only by an O atom or an added H. r²SCAN relaxed the likeliest forms, and any that were built by rule, with the charge +3, +2, +1, 0, −1, −2, −3 or −4 when bare and +1 or 0 with the passivant. In each charge that the bare defect or the passivated one held, it also relaxed any new form among the lowest two that another learned potential found from those forms and 32 or more distortions. For the bare and the passivated defect that search had two rounds, whose starts and forms are counted together, repeats included. The second had more and other distortions, and handed up to twice as many forms to r²SCAN. HSE06 relaxed the lowest of them, and further starts. Each charge's lowest state was then solved again with a free spin and a search for lower electronic states. A charge counts only if it stays at the defect, and its periodic images are removed by this study's own solution of Komsa and Pasquarello's model for layered dielectrics. The single points are only of the charges that HSE06 holds. So small a cell can't show a shallow level. A layer's band edges are calculated apart, in the same functional on a k-mesh, and lined up by the potential at its inner atoms. They are the bulk material's, and lack a thin layer's confinement, though a monolayer's are those of the lone sheet. A crystal's have r²SCAN's shift from spin–orbit coupling, which nothing else has, and a glass's lie in the tails of its bands. No energy has vibrations or temperature.", "known_errors": "Against 10 measured activation energies of H₂'s reaction with dangling bonds and of the H's loss, with zero-point terms, HSE06 was 0.35 eV off on average (16% of their size). That missed our marks, but beat predicting no change between like cases. The others' mean misses were: HISS 0.36 eV (17%), r²SCAN 0.39 eV (18%). At the Si and Ge of a channel, its barriers counted from H₂ in the gas were on average 0.33 eV too low (21%), and its energies to free an H atom 0.48 eV too high (18%). Some of the measured barriers count from H₂ dissolved in the oxide, which could move that first error by 0.1 eV (6%) either way. Those are all in Si, SiGe, SiC or SiO₂, and no other material's, passivant's or step's energy was checked. r²SCAN's anharmonic X–H stretches were on average 2.6% from 12 measured ones, some of them on free surfaces. That failed our check, as it did no better between like cases than predicting no change. Against 10 measured levels of dangling bonds at Si and SiC under SiO₂, HSE06 was 0.58 eV off on average (28% of the gap). That failed our check, as it did no better between like cases than predicting no change. On Si its +1/0 levels were on average 0.31 eV too low (28%), and its 0/−1 levels 0.13 eV too high (12%). On SiC those of a C adatom over a second-layer C, which may not be the measured centre, were 2.01 eV too high (62%). Against 46 measured levels of main-group defects in bulk crystals, placed in the middle of such stacks' channels, HSE06 gave a value for 43, and was 0.13 eV off on average (7% of the gap). That missed our marks, but beat predicting no change between like cases. Against 24 measured levels of transition metals placed likewise, HSE06 was 0.18 eV off on average (13% of the gap). That passed our check. Against 7 measured valence offsets of heterojunctions, HSE06 was 0.12 eV off on average (23% of their size). That missed our marks, but beat predicting no change between like cases. HSE06's isotropic hyperfine couplings were a median of 22% from 9 measured ones. That missed our marks, but beat predicting no change between like cases. A 4×4 k-mesh moved r²SCAN's formation energies of seven defects by up to 0.03 eV (about 1%) in a stack on Si that is 12 Å wide, and a Si vacancy's by 0.18 eV (about 5%) in one of 11 Å. The search for forms had one round unless the method says two, and it can miss a lower one, above all in a glass. After one round, a harder search put some charge over 0.1 eV lower in r²SCAN in 18 of 70 random defects, by 0.55 eV on average (19% of those formation energies) and up to 1.3. After two, a third round did so in 8 of 50 others, by 0.47 eV on average (23% of those formation energies) and up to 1.0. A state with fewer than two unpaired electrons had our DFT code's light search for lower electronic states, and its standard one lowered none of 180 such states. In 139 defects, VASP's r²SCAN levels on the same structures differed by 0.02 eV on average (0.8% of the first layer's HSE06 gap). In 73 cases drawn at random, a wider search from another seed found a passivated form over 0.1 eV lower in r²SCAN for 21, by up to 3.44 eV (74% of its binding energy). In 69 cases, VASP's r²SCAN binding energy on the same structures differed by 0.03 eV on average (0.5%).", "notes": ["With the passivant: None of the other charges that were tried gave HSE06 a deep level in that range. This cell can't show a shallow level."], "conventions": "Edges, levels and orbitals count from each functional's own valence edge of GaN, where that layer comes nearest to the bare defect. A built-in field makes that edge vary with depth, which moves any energy that changes the charge. A binding energy is what it takes to remove the passivant, and a reaction energy is negative where passivation gives energy off. An energy at an edge or at mid-gap has the Fermi level there in GaN, and each defect in its lowest held charge. Atoms keep their numbers in the clean stack, added ones follow those, and z runs across the layers. Each near atom is at its periodic image nearest the defect, so a bond may cross the cell's edge. An IAO charge is an atom's charge in our DFT code's intrinsic atomic orbitals.", "band_edges_eV": {"HSE06": {"GaN": {"valence": 0.0, "conduction": 3.21}, "Al₀.₂₅Ga₀.₇₅N": {"valence": -0.23, "conduction": 3.48}}, "HISS": {"GaN": {"valence": 0.0, "conduction": 4.06}, "Al₀.₂₅Ga₀.₇₅N": {"valence": -0.26, "conduction": 4.34}}, "TASK": {"GaN": {"valence": 0.0, "conduction": 3.11}, "Al₀.₂₅Ga₀.₇₅N": {"valence": -0.24, "conduction": 3.44}}, "r²SCAN": {"GaN": {"valence": 0.0, "conduction": 2.36}, "Al₀.₂₅Ga₀.₇₅N": {"valence": -0.22, "conduction": 2.67}}, "G₀W₀ from HSE06, in the bulk crystal, on HSE06's scale, with no like correction to the defect's levels": {"known_error": "G₀W₀'s edges aren't shown to be better than the hybrids'. It has no vertex terms or vibrations, its gap of Si is 1.41 eV, or 26% over the 1.12 measured at room temperature, and a start from r²SCAN made seven crystals' gaps 6 to 15% narrower.", "GaN": {"valence": -0.8, "conduction": 3.11}, "Al₀.₂₅Ga₀.₇₅N": {"valence": -1.06, "conduction": 3.42}}}, "binding_energy_eV": {"against a free O atom": {"with both in charge +1": {"HSE06": 7.86, "HISS": 8.15, "r²SCAN": 8.19}, "at the valence edge": {"HSE06": 6.95, "HISS": 6.38, "r²SCAN": 8.19}, "at mid-gap": {"HSE06": 7.86, "HISS": 8.15, "r²SCAN": 8.19}, "at the conduction edge": {"HSE06": 7.67, "HISS": 7.29, "r²SCAN": 8.19}}}, "reaction_energy_at_mid-gap_eV": {"exchanging atoms with O₂ molecules": {"HSE06": -5.14, "HISS": -5.62, "r²SCAN": -5.36}, "from H₂O, giving off H₂": {"HSE06": -2.53, "HISS": -2.86, "r²SCAN": -2.88}}, "effect on the gap of GaN": {"bare, it has a deep level in the gap; with the passivant, it has the charge +1 across the gap, as a fixed charge or an ionised donor": ["HSE06", "HISS"], "bare, it has the charge +1 across the gap, as a fixed charge or an ionised donor; with the passivant, it has the charge +1 across the gap, as a fixed charge or an ionised donor": ["r²SCAN"]}, "lowest_held_charges_as_the_Fermi_level_rises_through_that_gap": {"bare": {"HSE06": ["+3", "+1", "0", "−1"], "HISS": ["+3", "+1", "0", "−1"], "TASK": ["+1", "0", "−1"], "r²SCAN": ["+1"]}, "passivated": {"HSE06": ["+1"], "HISS": ["+1"], "r²SCAN": ["+1"]}}, "charge_transition_levels_eV": {"bare": {"+3/+2, which are never the lowest together in HSE06": {"HSE06": 0.5, "HISS": 0.92, "TASK": 0.04, "r²SCAN": -0.09}, "+3/+1": {"HSE06": 0.45, "HISS": 0.89, "TASK": -0.05, "r²SCAN": -0.11}, "+2/+1, which are never the lowest together in HSE06": {"HSE06": 0.41, "HISS": 0.86, "TASK": -0.13, "r²SCAN": -0.12}, "+1/0": {"HSE06": 3.08, "HISS": 3.6, "TASK": 2.66, "r²SCAN": 2.41}, "0/−1": {"HSE06": 3.15, "HISS": 3.66, "TASK": 2.71, "r²SCAN": 2.57}}, "passivated": "No deep level was found."}, "agreement_of_the_functionals": {"spread_of_the_binding_energy_at_mid-gap": "0.33 eV, or 4% of HSE06's binding energy", "all_give_the_reaction_with_the_elements_one_sign": true, "all_give_one_effect_on_the_gap": false}, "bare_at_mid-gap_in_HSE06": [{"charge": "+1", "net_spin_moment_mu_B": 0, "atoms": [{"atom": "Ga145", "bonds_angstrom": {"N161": 1.928, "N141": 1.929, "N137": 1.93}, "bond_angles_degrees": [109.6, 109.6, 110.8], "iao_charge": 0.69, "iao_charge_in_the_clean_stack": 0.85}, {"atom": "Ga153", "bonds_angstrom": {"N142": 1.929, "N129": 1.929, "N169": 1.939}, "bond_angles_degrees": [109.3, 110.5, 110.6], "iao_charge": 0.69, "iao_charge_in_the_clean_stack": 0.85}, {"atom": "Ga160", "bonds_angstrom": {"N139": 1.929, "N132": 1.929, "N176": 1.94}, "bond_angles_degrees": [109.3, 110.4, 110.5], "iao_charge": 0.69, "iao_charge_in_the_clean_stack": 0.85}, {"atom": "Ga117", "bonds_angstrom": {"N105": 1.913, "N112": 1.913, "N97": 1.914}, "bond_angles_degrees": [112.3, 112.4, 112.4], "iao_charge": 0.74, "iao_charge_in_the_clean_stack": 0.85}], "distances_across_the_defect_angstrom": {"Ga145–Ga160": 3.2, "Ga145–Ga153": 3.21, "Ga153–Ga160": 3.21, "Ga145–Ga117": 3.25, "Ga160–Ga117": 3.26, "Ga153–Ga117": 3.27}, "largest_move_of_a_host_atom_angstrom": {"within 5 Å": 0.08, "beyond": 0.01}, "localised_orbitals": [{"eV": -0.2, "spin": "both", "filling": 1.0, "share_on_the_near_atoms": 0.74, "largest_shares": {"Ga160": 0.11, "Ga145": 0.11, "Ga153": 0.11, "Ga117": 0.09}}, {"eV": 3.57, "spin": "both", "filling": 0.0, "share_on_the_near_atoms": 0.49, "largest_shares": {"Ga160": 0.11, "Ga145": 0.1, "Ga153": 0.05, "Ga117": 0.04}}, {"eV": 3.66, "spin": "both", "filling": 0.0, "share_on_the_near_atoms": 0.7, "largest_shares": {"Ga117": 0.23, "Ga145": 0.09, "Ga153": 0.08, "N112": 0.06}}, {"eV": 3.72, "spin": "both", "filling": 0.0, "share_on_the_near_atoms": 0.75, "largest_shares": {"Ga153": 0.21, "Ga160": 0.14, "Ga145": 0.09, "N129": 0.05}}], "included_correction_for_periodic_images_eV": 0.1}], "passivated_in_HSE06": [{"charge": "+1", "net_spin_moment_mu_B": 0, "atoms": [{"atom": "O321", "bonds_angstrom": {"Ga145": 2.027, "Ga160": 2.027, "Ga153": 2.027, "Ga117": 2.055}, "bond_angles_degrees": [108.7, 109.1, 109.1, 109.9, 109.9, 110.1], "iao_charge": -0.7}], "new_bonds_angstrom": {"Ga117–O321": 2.05, "Ga145–O321": 2.03, "Ga153–O321": 2.03, "Ga160–O321": 2.03}, "largest_move_of_a_host_atom_angstrom": {"within 5 Å": 0.1, "beyond": 0.01}, "included_correction_for_periodic_images_eV": 0.1, "near_atoms_angstrom": {"O321": [0.0, 0.0, 0.0], "Ga145": [-1.66, -0.96, 0.65], "Ga160": [0.0, 1.92, 0.66], "Ga153": [1.66, -0.96, 0.66], "Ga117": [0.0, 0.0, -2.05], "N161": [-1.59, -0.92, 2.56], "N105": [1.59, -0.92, -2.58], "N112": [0.0, 1.84, -2.58], "N97": [-1.59, -0.92, -2.58], "N139": [1.59, 2.74, 0.0], "N142": [3.17, 0.01, 0.0], "N132": [-1.59, 2.74, -0.01], "N129": [1.58, -2.75, -0.01], "N141": [-3.18, 0.01, 0.0], "N137": [-1.58, -2.76, 0.0], "N169": [1.58, -0.95, 2.59], "N176": [-0.03, 1.85, 2.59]}}], "charges_tried_and_not_held_with_the_passivant": {"HSE06": {"0": "an electron lay in the stack's own empty states, wholly or in part"}, "r²SCAN": {"0": "an electron lay in the stack's own empty states, wholly or in part"}}, "run_times": ["r²SCAN relaxation in our DFT code, 21 runs (319 to 320 atoms): 90 to 438 s each on 16 vCPUs (AMD EPYC, Intel Xeon).", "search of the defect's forms with the learned potential PET-MAD, 4 runs (319 to 320 atoms): 153 to 461 s each on 16 vCPUs (AMD EPYC).", "r²SCAN single point with a search for lower states in our DFT code, 7 runs (319 to 320 atoms): 120 to 465 s each on 32 vCPUs (AMD EPYC, Intel Xeon).", "r²SCAN rough single points on the proposed forms in our DFT code, 6 runs (319 to 320 atoms): 71 to 345 s each on 16 vCPUs (AMD EPYC, Intel Xeon).", "r²SCAN relaxation in our DFT code, 13 runs (319 to 320 atoms): 109 to 810 s each on 32 vCPUs (AMD EPYC).", "relaxations with a learned potential, and not DFT, 12 runs (319 to 320 atoms): 6 to 14 s each on one shared H100.", "HSE06 relaxation in our DFT code, 4 runs (320 atoms): 226 to 852 s each on 32 vCPUs (AMD EPYC, Intel Xeon).", "HSE06 single point with a search for lower states in our DFT code, 5 runs (319 to 320 atoms): 49 to 62 s each on one H200.", "HSE06 relaxation in our DFT code, 6 runs (319 atoms): 19 to 54 s each on one H200.", "HSE06 single point with a search for lower states in our DFT code, 2 runs (319 to 320 atoms): 52 to 61 s each on one H100.", "HISS single point with a search for lower states in our DFT code, 5 runs (319 to 320 atoms): 63 to 82 s each on one H200.", "HISS single point with a search for lower states in our DFT code, 2 runs (319 to 320 atoms): 66 to 78 s each on one H100.", "TASK single point with a search for lower states in our DFT code, 6 runs (319 to 320 atoms): 158 to 294 s each on 32 vCPUs (AMD EPYC, Intel Xeon).", "HSE06 relaxation in our DFT code (320 atoms): 30 s on one H100."]}